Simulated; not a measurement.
{"formula": "CrN", "space_group": "Pmmn", "property": "magnetic ground state among collinear orders", "method": {"name": "r²SCAN", "program": "dft", "known_error": "On metals of V to Ni other than oxides and halides in our tests, it told rightly whether a magnet has a net moment or is an antiferromagnet in 82 of 96, made strong magnets' net moments 14% too large on average, and gave moments to 13 of 22 that have no magnetic order. Its competing phases and elements may have used any of our builds. Put on one zero, their energies agreed within 0.13 meV per atom in nine of ten, but about one magnetic run in fifty ended in another state."}, "notes": ["The moments are spins alone, and a site's is that within a sphere whose radius is about 0.4 of its atom's shortest bond.", "A label such as Cr1 counts that element's sites, in the structure's order.", "Plain r²SCAN's moments in the antiferromagnetic metals that we tested were about right where the measured ones are large, but 1 to 2 μB too high where those are about 2 μB or less. Plain r²SCAN also gives moments, small or large, to many metals that have no magnetic order."], "caution": "Some of these results are doubtful; see the notes after them.", "structure": {"origin_choice": 2, "cell": {"a": 3.1, "b": 9.726, "c": 4.464}, "sites": [["Cr", "2a", 0.25, 0.25, 0.0903], ["Cr", "4e", 0.25, 0.6046, 0.4447], ["N", "2b", 0.25, 0.75, 0.1645], ["N", "4e", 0.25, 0.0868, 0.3168]], "relaxed_in": "r²SCAN", "starting_structure": "a calculated one from the Alexandria database"}, "values": {"magnetic_order": "antiferromagnetic", "kind_of_order_is_decided_in_this_method": true, "net_moment_μB_per_formula_unit": 0.0, "site_moments_μB": {"Cr1": [1.83, -1.83], "Cr2": [1.68, -1.68], "N1": [0.15, -0.15], "N2": [0.09, -0.09]}, "list_of_orders": [{"order": "the ground state's order (spins opposed in all of the Cr2–Cr2 pairs at 2.70 Å, none at 2.81 Å, none of the Cr1–Cr2 pairs at 2.93 Å, none at 3.20 Å and all at 3.80 Å)", "energy_meV_per_magnetic_atom": -59}, {"order": "spins opposed in all of the Cr2–Cr2 pairs at 2.70 Å, none at 2.81 Å, all of the Cr1–Cr2 pairs at 2.93 Å, none at 3.20 Å and none at 3.80 Å", "energy_meV_per_magnetic_atom": -48}, {"order": "spins opposed in all of the Cr2–Cr2 pairs at 2.70 Å, none at 2.81 Å, none of the Cr1–Cr2 pairs at 2.93 Å, all at 3.20 Å and all at 3.80 Å", "energy_meV_per_magnetic_atom": -23}, {"order": "parallel spins", "energy_meV_per_magnetic_atom": 0}]}, "ground_state": {"method": "r²SCAN", "program": "dft", "energy_above_hull_meV_per_atom": 284}, "notes_on_the_results": {"notes": ["By their coarse meshes of k-points, the list's energies can be several meV off.", "The crystal lies 284 meV per atom above another structure of this formula, a measured one (COD 9016422) in space group Fm-3m.", "Spins are opposed in all of the Cr2–Cr2 pairs at 2.60 Å and in none at 2.83 Å. The spins form (010) layers 1.4 to 2.0 Å apart, three up and three down. The pairs that N bridges at over 140° are Cr–N–Cr at 3.79 Å (165°), all opposed.", "This is the lowest state found from 32 collinear starts. The list's distances and energies, per Cr, are from rougher runs with fewer k-points, on the structure relaxed from parallel spins. With the two compared states relaxed and with the full k-points, this state lies 76 meV per Cr below parallel spins. The list leaves out further states, from −12.3 up."]}}